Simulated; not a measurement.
{"formula": "SnSb2F8", "space_group": "C2/m", "property": "Bader charges", "method": {"name": "r²SCAN+rVV10, with Bader's analysis of the density", "program": "our DFT code", "known_error": "In our tests on over 100 crystals, our DFT code's and VASP's mean charges of an element differed by 0.01 e in the median, and by about 0.3 e at most, in perchlorates, where our DFT code's match a calculation with all the electrons."}, "notes": ["A Bader charge is not an oxidation state: in a salt it's usually smaller, and in an alloy it also counts how the atoms share the space.", "Our own script averages the atoms' charges, and gives any maximum of the density on a bond between two like atoms of a non-metal or metalloid to those atoms.", "The values leave out spin–orbit coupling.", "The remaining notes are on the crystal's structure and ground state.", "The gap of a halide in r²SCAN+rVV10 is typically 25 to 35% too narrow, by our tests."], "values": {"mean_charges_e": {"Sn": 1.7, "Sb": 2.26, "F": -0.78}, "mean_basin_volumes_Å3": {"Sn": 22.4, "Sb": 17.9, "F": 15.2}}, "structure": {"cell": {"a": 10.718, "b": 7.467, "c": 4.637, "beta": 103.31}, "sites": [["Sn", "2a", 0, 0, 0], ["Sb", "4i", 0.3069, 0, 0.5377], ["F", "4i", 0.1239, 0, 0.657], ["F", "4i", 0.4077, 0, 0.222], ["F", "8j", 0.1968, 0.1746, 0.2509]], "relaxed_in": "r²SCAN+rVV10", "starting_structure": "a calculated one from the Alexandria database"}, "ground_state": {"method": "r²SCAN+rVV10", "program": "our DFT code", "energy_above_hull_meV_per_atom": 120, "magnetic_order": "none"}, "run_times": {"this_property": ["Our DFT code, r²SCAN+rVV10 single point with Bader charges (11 atoms, 200 k-points): 6 s on 16 vCPUs (AMD EPYC)."]}}